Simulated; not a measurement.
{"formula": "Ge5SeS4", "space_group": "C2/m", "property": "surface energy and work function", "of": {"face": "(4 0 -1)", "terminations": ["Ge (out of 5 Ge), with SeS2 (out of SeS4) at 1.53 Å, 4 Ge (out of 5 Ge) at 3.10 Å and SeS4 at 4.66 Å beneath it as cut", "Ge (out of 5 Ge), with 2 S (out of SeS4) at 1.53 Å, 4 Ge (out of 5 Ge) at 3.10 Å and SeS4 at 4.66 Å beneath it as cut"]}, "method": {"name": "r²SCAN on a slab", "program": "dft", "known_error": "In our r²SCAN tests, work functions were 0.2 eV too low on average and up to 0.7 (37 faces of 16 crystals), and five elements' mean surface energies within 21% of measurement; compounds' are untested."}, "notes": ["The surface stress is rough: in our test on one face of a metal, it went from 0.8 to 1.9 N/m with the mesh and the thickness.", "The cut isn't flat, but goes round some atoms.", "The cut breaks 15.5 Ge–S (2.76 to 2.86 Å) and 7.8 Ge–Se (2.76 to 2.78 Å) bonds per nm², for the two new faces together.", "The slab's two sides differ, so its energy and stress are their means, and any pair of numbers is in the order of the terminations.", "The slab is bare and stoichiometric. A learned potential (PET-OMat) chose its cut and starting positions, from which r²SCAN relaxed it, with its middle held. A reconstruction may have been missed, and no other thickness was tried."], "caution": "Some of these results are doubtful; see the notes after them.", "structure": {"cell": {"a": 12.755, "b": 3.851, "c": 9.456, "beta": 119.45}, "sites": [["Ge", "2a", 0, 0, 0], ["Ge", "4i", 0.2046, 0, 0.8021], ["Ge", "4i", 0.4024, 0, 0.614], ["Se", "2c", 0, 0, 0.5], ["S", "4i", 0.1998, 0, 0.2923], ["S", "4i", 0.4049, 0, 0.105]], "relaxed_in": "r²SCAN", "starting_structure": "a calculated one from the Alexandria database", "slab": {"atoms": 40, "thickness_A": 12.6, "surface_cell": {"a": 3.85, "b": 16.83, "gamma": 83.4}}}, "values": {"mean_surface_energy_J_per_m2": 0.32, "work_function_eV": null, "mean_tensile_surface_stress_averaged_over_directions_N_per_m": 0.6, "outer_atoms_move_out_from_slab_middle_A": [{"Ge": -0.22}, {"Ge": -0.19}]}, "ground_state": {"method": "r²SCAN", "program": "dft", "energy_above_hull_meV_per_atom": 156, "magnetic_order": "none"}, "notes_on_the_results": {"notes": ["The crystal has next to no gap, but the slab has one of 0.24 eV, and its Fermi level is taken at the middle of that. So its levels are unreliable, and aren't given as values.", "The atoms of so soft a crystal can stay where the learned potential left them, with forces under the limit, so the outer atoms' moves are unsure.", "Another cut of this face gives 0.28 J/m², as the mean of its two sides.", "The remaining notes are on the crystal's structure and ground state.", "The ground state's bands, in r²SCAN, touch or overlap only slightly, and that functional can close a real gap."]}, "run_times": {"this_property": ["The learned potential PET-OMat, first guess at the structure, which DFT may not use (10 atoms): 12 s on 4 vCPUs (AMD EPYC).", "The learned potential PET-OMat, screening and relaxations of candidate slabs, 2 runs (at most 128 atoms): 70 s (1 face) and 5.8 min (18 faces) on 16 vCPUs (AMD EPYC).", "r²SCAN relaxation in a fixed cell, 2 runs (40 atoms, 30 k-points, cell with vacuum): 3.3 min (5 steps) and 6.7 min (8 steps) on 16 vCPUs (Intel Xeon).", "r²SCAN single point, 3 runs: from 60 s (10 atoms, 1,260 k-points) to 4.8 min (40 atoms, 60 k-points, cell with vacuum) on 16 vCPUs, summing to 7.0 min.", "r²SCAN single point with band energies, 2 runs (40 atoms, 60 k-points, bands at 24 k-points, cell with vacuum): 3.4 to 3.5 min each on 16 vCPUs (Intel Xeon).", "Together these used 8.2 vCPU-hours.", "These runs were for 2 cuts of its faces together."]}}